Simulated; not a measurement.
{"formula": "AgRhCl4", "space_group": "C2/m", "property": "electric field gradients and quadrupole couplings", "method": {"name": "r²SCAN+rVV10", "program": "dft", "known_error": "In our tests on 74 crystals, 83 quadrupole couplings of various elements lay typically 10% from the measured ones, and within 25% four times in five, though small ones can be far off."}, "notes": ["The gradients are for atoms at rest. Vzz is the tensor's principal value of largest size. A coupling is the size of eQVzz/h, for the isotope's tabulated quadrupole moment Q (Stone, IAEA, INDC(NDS)-0833, 2021). A site's number counts its element's sites in the structure's order.", "The remaining notes are on the crystal's structure and ground state.", "r²SCAN+rVV10 puts Cu's and Ag's filled d levels too high, so such a compound's gap is typically 1 to 2 eV too narrow, and can close."], "structure": {"cell": {"a": 10.988, "b": 3.526, "c": 6.916, "beta": 103.11}, "sites": [["Ag", "2a", 0, 0, 0], ["Rh", "2d", 0, 0.5, 0.5], ["Cl", "4i", 0.1197, 0, 0.4138], ["Cl", "4i", 0.3739, 0, 0.1759]], "relaxed_in": "r²SCAN+rVV10", "starting_structure": "a calculated one from the Alexandria database"}, "values": {"sites": {"Ag": {"Vzz_1e21_V_per_m2": 8.16, "asymmetry": 0.54}, "Rh": {"Vzz_1e21_V_per_m2": -8.33, "asymmetry": 0.02}, "Cl1": {"Vzz_1e21_V_per_m2": -18.5, "asymmetry": 0.41, "Vzz_axis": "at 88° to its shortest bond (to Rh)", "isotope": "35Cl", "quadrupole_coupling_size_MHz": 36.5, "highest_NQR_line_MHz": 18.8}, "Cl2": {"Vzz_1e21_V_per_m2": 17.7, "asymmetry": 0.28, "Vzz_axis": "towards a neighbouring Rh", "isotope": "35Cl", "quadrupole_coupling_size_MHz": 35.1, "highest_NQR_line_MHz": 17.8}}}, "ground_state": {"method": "r²SCAN+rVV10", "program": "dft", "energy_above_hull_meV_per_atom": 41, "magnetic_order": "none"}, "notes_on_the_results": {"notes": ["By Löwdin's projections, Cl1's p orbital along the axis of Vzz holds 1.95 electrons, and the two across it 1.66 each on average; Cl2's p orbital along the axis of Vzz holds 1.61 electrons, and the two across it 1.91 each on average. These counts move charge from anions to cations, so they compare only between sites with like neighbours, and to about 0.03 electron. In our tests such counts followed large changes of a gradient, but not always those of about 10%."]}, "run_times": {"this_property": ["r²SCAN+rVV10 single point with electric field gradients (6 atoms, 384 k-points): 30 s on 4 vCPUs (Intel Xeon).", "r²SCAN+rVV10 single point (6 atoms, 384 k-points): 32 s on 4 vCPUs (Intel Xeon).", "Together these used 4.1 vCPU-minutes."]}}